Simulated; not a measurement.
{"formula": "LaBiO2Te", "space_group": "I4mm", "property": "lattice thermal conductivity", "of": {"temperature_K": 600}, "method": {"name": "the phonons' Boltzmann equation with three-phonon, four-phonon and isotope scattering, and wave-like tunnelling between branches, on forces from r²SCAN", "program": "The DFT code, phono3py 4.13 and FourPhonon 1.3, with our own scripts for the force constants", "known_error": "In our tests near 300 K, some in PBEsol, crystals that were too anharmonic for this method or had imaginary modes came out at 0.3 to 4 times the measured value."}, "notes": ["The crystal is taken as perfectly ordered, and any mixing of its elements on one kind of site, as in a solid solution, would usually lower the conductivity, and greatly if their masses differ widely.", "Wavevectors q are in the reciprocal axes of the conventional cell.", "The vibrations are calculated without spin–orbit coupling, which can shift them with such heavy atoms.", "The remaining notes are on the crystal's structure and ground state.", "Without spin–orbit coupling, the gap in r²SCAN of a compound of Pb, Bi or Po can be far wider than the real one, as it is in PbTe and Bi₂Te₃.", "With spin–orbit coupling a gap in r²SCAN is usually too narrow, so it needn't be nearer the real one than the gap without."], "caution": "Some of these results are doubtful; see the notes after them.", "values": {"conductivity_W_per_m_K": null}, "structure": {"cell": {"a": 4.068, "c": 12.886}, "sites": [["La", "2a", 0, 0, 0], ["Bi", "2a", 0, 0, 0.3128], ["O", "4b", 0, 0.5, 0.4005], ["Te", "2a", 0, 0, 0.6516]], "relaxed_in": "r²SCAN", "starting_structure": "a calculated one from the Open Quantum Materials Database"}, "ground_state": {"method": "r²SCAN", "program": "dft", "energy_above_hull_meV_per_atom": 51, "magnetic_order": "none"}, "notes_on_the_results": {"notes": ["The conductivity isn't settled, since at 600 K the calculated widths of its phonons are on average 14.0% of their frequencies, and we trust this perturbation theory only up to 8%. The fitted force constants give no imaginary phonon.", "The solution itself came to 0.93 W/(m K), as a mean over directions. That and the figures below may be far off, and count as no values. In our tests, crystals that were too anharmonic mostly came out at 0.4 to 0.9 times their measured conductivities, but CuI at 4 times. The force constants were fitted to the forces in 138 randomly displaced supercells, with Born charges found by perturbation theory with r²SCAN.", "By direction, the solution came to 1.19 W/(m K) in the plane of a and b, and 0.40 along c.", "The heat capacity is 1.89 MJ/(m³ K). In displacements as large as classical thermal motion's, the cubic forces are 26% of the harmonic ones. The strongest bonds set that figure, which says little of a loosely held atom. Over all the modes, most of which carry little heat, the phonons' widths are on average 14.0% of their frequencies. Four-phonon collisions make 28% of the scattering of those that carry the heat.", "Half of the heat is carried by phonons below 64 cm⁻¹, and nine tenths below 364, in a spectrum that reaches 505 and whose widest gap runs from 181 to 235. Half is carried by free paths of over 1.5 nm, in modes that hold 9.1% of the heat capacity. Half is carried by phonons that are faster than 1.8 km/s, and half by those that live longer than 0.96 ps. These medians follow whichever modes still carry the heat, so more scattering can raise them. Those figures are of the mean over directions. In the worst one, half of the heat is carried by modes that hold 0.69% of the heat capacity, and the carriers' velocities have a median component that way of 1.3 km/s, and their lifetimes a median of 2.1 ps. In the best, those are 6.1%, 1.4 km/s and 0.91 ps.", "By frequency, in steps of 50 cm⁻¹ from zero, the shares of the heat are 35, 31, 10, 3, 0, 3, 5, 5, 2 and 5%. By branch, counted from the lowest at each wavevector, the first 6 carry 17, 23, 12, 7, 5 and 2%, and the other 9 together 33%.", "These are the 8 modes with the largest shares of the heat on this mesh of 2,890 wavevectors, each with its number of equivalent wavevectors, its frequency, speed and lifetime, and their joint share: branch 2 at q = (2/17, 1/17, 2/5), ×16, 31 cm⁻¹, 2.0 km/s, 6.9 ps, 1.1%; branch 2 at q = (1/17, 1/17, 1/5), ×8, 17 cm⁻¹, 2.1 km/s, 9.4 ps, 1.1%; branch 3 at q = (1/17, 0, 0), ×4, 21 cm⁻¹, 4.2 km/s, 2.9 ps, 0.9%; branch 3 at q = (2/17, 1/17, 1/5), ×16, 46 cm⁻¹, 3.3 km/s, 1.4 ps, 0.7%; branch 2 at q = (1/17, 1/17, 0), ×4, 17 cm⁻¹, 2.4 km/s, 8.5 ps, 0.7%; branch 2 at q = (2/17, 1/17, 1/5), ×16, 25 cm⁻¹, 2.1 km/s, 3.1 ps, 0.6%; branch 3 at q = (1/17, 0, 1/5), ×8, 25 cm⁻¹, 3.5 km/s, 1.6 ps, 0.6%; branch 1 at q = (2/17, 1/17, 1/5), ×16, 22 cm⁻¹, 1.9 km/s, 3.6 ps, 0.6%. The modes nearest Γ also stand for the longer waves that the mesh misses, so their shares, and those of the lowest frequencies, depend on the mesh. The four-phonon rates are sampled at random, so the lifetime and share of a mode that is scattered mostly that way can be far off.", "It would be 47% higher without four-phonon scattering, the same with one isotope of each element, and 9% lower by relaxation times, which treat every collision as resisting the flow. Tunnelling between modes gives 29% of it, or 0.27 W/(m K), which is left out of the shares of the heat above. In grains of 100 nm, whose walls scatter every phonon, it is 0.91 W/(m K), or 98% as much. That includes 0.27 W/(m K) of tunnelling, which was calculated again with the walls' scattering added to the modes' widths. Of the heat in those grains, tunnelling aside, half is carried below 66 cm⁻¹ and nine tenths below 365, and the lowest three branches carry 52%. With tunnelling, the conductivity within such a grain is 1.17 W/(m K) along a, 1.17 along b and 0.39 along c. Tunnelling isn't calculated again for the mean values without four-phonon scattering and with one isotope of each element, but is held at 0.27 W/(m K).", "By the fitted force constants, the lowest optical mode at Γ is 42 cm⁻¹, moving the atoms mostly perpendicular to c, with 50% of its kinetic energy on Bi and 46% on Te; and the lowest mode of the waves that double the cell, at the zone-boundary point q = (0, 0, 1), is 5 cm⁻¹, moving the atoms mostly perpendicular to c, with 73% of its kinetic energy on Bi and 16% on La. Under 40 cm⁻¹ the fit can be off by tens of cm⁻¹, and can hide a weak instability. A mode can be low because its atoms are heavy, so these shares needn't show which atom is held most loosely.", "At 600 K its phonons are strongly damped. Heat then also shifts their frequencies, which is left out, and can change the value by a third or more.", "In its harmonic spectrum, by frozen waves, a mode at Γ or on the zone's boundary is too soft, beside the calculation's noise, to be sure of its frequency or that it's real."]}, "run_times": {"this_property": ["Drawing of randomly displaced supercells: 1 s on 4 vCPUs (Intel Xeon).", "r²SCAN single point, 138 runs: from 11 s (20 atoms, 12 k-points) to 33 s (30 atoms, 12 k-points) on 4 vCPUs (AMD EPYC), summing to 48 min.", "r²SCAN single point, 4 runs (30 atoms): from 14 s to 21 s (both of those: 36 k-points) on 16 vCPUs (AMD EPYC), summing to 68 s.", "r²SCAN DFPT permittivity and Born charges with their ground state (5 atoms, 243 k-points, 1,125-point k-mesh for the density and further k-points of its own for the field's response): 88 s on 4 vCPUs (AMD EPYC).", "phono3py and FourPhonon, phonon Boltzmann transport with three-phonon scattering and randomly sampled four-phonon processes, after a fit of force constants to given forces (5 atoms, 2,890 three-phonon q-points): 3.4 min on 16 vCPUs (AMD EPYC).", "Together these used 4.5 vCPU-hours."]}}